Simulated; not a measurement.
{"formula": "Y2ScIrGa3Ge2", "space_group": "Amm2", "property": "surface energy and work function", "of": {"face": "(0 0 1)", "terminations": ["2 Ge, with Sc at 0.65 Å beneath it as cut", "Ir, with 2 Ga at 0.73 Å beneath it as cut"]}, "method": {"name": "r²SCAN on a slab", "program": "dft", "known_error": "In our r²SCAN tests, work functions were 0.2 eV too low on average and up to 0.7 (37 faces of 16 crystals), and five elements' mean surface energies within 21% of measurement; compounds' are untested."}, "notes": ["The surface stress is rough: in our test on one face of a metal, it went from 0.8 to 1.9 N/m with the mesh and the thickness.", "The slab's two sides differ, so its energy and stress are their means, and any pair of numbers is in the order of the terminations.", "The slab is bare and stoichiometric. A learned potential (PET-OMat) chose its cut and starting positions, from which r²SCAN relaxed it, with its middle held. A reconstruction may have been missed, and no other thickness was tried.", "The values leave out spin–orbit coupling."], "structure": {"cell": {"a": 4.154, "b": 11.795, "c": 6.929}, "sites": [["Y", "4d", 0, 0.2061, 0], ["Sc", "2a", 0, 0, 0.3861], ["Ir", "2a", 0, 0, 0.7776], ["Ga", "2b", 0.5, 0, 0.0209], ["Ga", "4e", 0.5, 0.1168, 0.6716], ["Ge", "4e", 0.5, 0.1599, 0.292]], "relaxed_in": "r²SCAN", "starting_structure": "a calculated one from the Open Quantum Materials Database", "slab": {"atoms": 27, "thickness_A": 10.4, "surface_cell": {"a": 4.15, "b": 11.8, "gamma": 90.0}}}, "values": {"mean_surface_energy_J_per_m2": 1.24, "work_function_eV": [4.64, 4.24], "mean_tensile_surface_stress_averaged_over_directions_N_per_m": 1.8, "outer_atoms_move_out_from_slab_middle_A": [{"Ge": -0.05}, {"Ir": -0.44}]}, "ground_state": {"method": "r²SCAN", "program": "dft", "energy_above_hull_meV_per_atom": 3, "magnetic_order": "none"}, "notes_on_the_results": {"notes": ["The cut breaks 8.2 Ga–Ge (2.66 to 2.76 Å), 8.2 Y–Ga (3.26 Å), 8.2 Y–Ge (2.95 Å), 4.1 Ga–Ga (2.78 Å), 4.1 Ir–Ga (2.67 Å), 4.1 Sc–Ga (3.27 Å), 4.1 Y–Ir (2.88 Å), 4.1 Y–Sc (3.61 Å) and 4.1 Y–Y (3.62 Å) bonds per nm², for the two new faces together.", "Another cut of this face gives 1.2 J/m², as the mean of its two sides."]}, "run_times": {"this_property": ["The learned potential PET-OMat, first guess at the structure, which DFT may not use (9 atoms): 8 s on 4 vCPUs (Intel Xeon).", "The learned potential PET-OMat, screening and relaxations of candidate slabs, 3 runs (at most 112 atoms): from 52 s (1 face) to 3.0 min (12 faces) on 16 vCPUs (AMD EPYC), summing to 4.8 min.", "r²SCAN relaxation in a fixed cell, 4 runs (27 atoms, cell with vacuum): from 54 s (54 k-points, 5 steps) to 1.9 min (36 k-points, 5 steps) on 16 vCPUs (Intel Xeon), summing to 5.3 min.", "r²SCAN single point, 7 runs: from 28 s (27 atoms, 65 k-points, cell with vacuum) to 1.7 min (27 atoms, 104 k-points, cell with vacuum) on 16 vCPUs, summing to 6.0 min.", "Together these used 4.3 vCPU-hours.", "These runs were for 4 cuts of its faces together."]}}